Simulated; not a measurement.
{"formula": "Ba3Ti2O7", "space_group": "Fmm2", "property": "vacancy", "of": {"defect": "Ti vacancy", "charge": 0}, "method": {"name": "r²SCAN supercell, relaxed in a fixed cell", "program": "dft", "known_error": "In 25 pure metals the vacancy's energy was 0.3 eV from the measured one on average and up to 1.1 eV off, and five vacancies other than O's in compounds with a gap were 0.2 to 1.1 eV too low; no alloy or metallic compound was checked, and of magnetic compounds only two oxides, whose O vacancies were 0.3 and 0.9 eV too high."}, "notes": ["Those differ slightly, which adds to the error of any difference between the runs, and can by itself fail a check.", "It is in a supercell of 108 atoms that repeats every 12.1 Å.", "In the compound the chemical potential of Ti is at most its element's, and wherever it is lower, the vacancy costs less by as much.", "Only the neutral defect was calculated, though in a crystal with a gap a charged one may cost less.", "The remaining notes are on the crystal's structure and ground state.", "The gap in r²SCAN is typically 20 to 30% too narrow, by our tests."], "caution": "Some of these results are doubtful; see the notes after them.", "values": {"formation_energy_with_its_atom_put_in_its_element_eV": 13.35, "element_as": "ω-Ti (space group P6/mmm, lower in r²SCAN than its usual form)", "change_of_net_moment_muB": 0.0}, "structure": {"cell": {"a": 5.697, "b": 21.234, "c": 5.714}, "sites": [["Ba", "4a", 0, 0, 0], ["Ba", "8c", 0, 0.1835, 0.0014], ["Ti", "8c", 0, 0.095, 0.4882], ["O", "4a", 0, 0, 0.5147], ["O", "8c", 0, 0.1861, 0.5142], ["O", "16e", 0.245, 0.0945, 0.2659]], "relaxed_in": "r²SCAN", "starting_structure": "a calculated one from the Materials Project"}, "ground_state": {"method": "r²SCAN", "program": "dft", "energy_above_hull_meV_per_atom": 5, "magnetic_order": "none"}, "notes_on_the_results": {"notes": ["With no atom moved, it would take 18.24 eV in a run without spin, and perhaps far less with spin.", "Relaxing moves the nearest atoms: 6 O by between 0.99 Å inwards and 0.26 Å outwards. That counts only the distance from the site, and the whole move is up to 1.66 Å. The distances that shorten by 0.4 Å or more, to under 3.6 Å, are 2 O–O from 2.79 to 1.46 Å, 1 Ba–O from 4.84 to 3.23 Å and 1 O–O from 4.03 to 2.85 Å.", "The crystal's gap in r²SCAN is 2.77 eV, and the vacancy leaves 2.0 electrons in it, about 0.4 eV above the valence band.", "One Ba lies 8.7 Å away, about as far as the supercell reaches, yet its bond to one O, which is 6.0 Å from the defect, goes from 2.77 to 2.66 Å. So the distortion may be that of the defect and its copies together, and a lone one's may differ. A learned potential (PET-OMat) gave DFT its first guess. It also pushed the atoms around this vacancy to look for other minima, and the lowest that it reached in that way led DFT to the form that counts. Such a search can miss a still lower one. Six further starting structures for DFT had a new bond or two between the vacancy's anions. Those gave no clearly lower form. Also relaxed: the same site from a starting structure with bonded anions, 0.06 eV higher (its largest move is O's 1.77 Å, its shortest new contact is O–O at 1.44 Å and its highest filled level lies about 0.4 eV above the valence band); the same site from a starting structure with bonded anions, 0.32 eV higher (its largest move is O's 1.16 Å and its shortest new contact is O–O at 1.26 Å); the same site from a starting structure with bonded anions, 0.54 eV higher (its largest move is O's 0.74 Å, its shortest new contact is O–O at 1.33 Å and its highest filled level lies about 0.3 eV above the valence band); the same site from a starting structure with bonded anions, 1.26 eV higher; the same site from its first guess, 1.67 eV higher; the same site from a starting structure with bonded anions, 2.09 eV higher."]}, "run_times": {"this_property": ["The learned potential PET-OMat, relaxations of a supercell with a vacancy (107 atoms, 1 defect position): 61 s on 16 vCPUs (Intel Xeon).", "r²SCAN relaxation in a fixed cell, 14 runs (9 k-points): from 86 s (107 atoms, 5 steps) to 7.4 min (107 atoms, spin-polarised, 13 steps) on 16 vCPUs (AMD EPYC), summing to 52 min.", "r²SCAN single point, 18 runs (107 atoms): from 66 s (9 k-points) to 3.4 min (9 k-points, spin-polarised) on 16 vCPUs (AMD EPYC), summing to 34 min.", "r²SCAN single point, 2 runs (12 atoms): 13 s (81 k-points) and 18 s (144 k-points) on 4 vCPUs (AMD EPYC).", "r²SCAN single point, 5 runs (107 atoms, 9 k-points, spin-polarised): 6.4 to 8.6 min each on 16 vCPUs (AMD EPYC), summing to 36 min.", "Together these used 33 vCPU-hours.", "Its runs, timed or not, include those on the perfect crystal, but not any shared ones behind its element's energy."]}}